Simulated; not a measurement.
{"formula": "ErTc2", "space_group": "P6_3/mmc", "property": "optical response and colour of a metal", "method": {"name": "r²SCAN", "program": "our DFT code", "known_error": "In our tests on 21 metals, its reflectance near 633 nm missed the measured one by 4 percentage points in the median, but by 19 to 28 in copper, TiN and AuAl₂, and in an earlier test by 38 in VN."}, "notes": ["The spectrum is that of independent particles, without local fields or spin–orbit coupling. The free electrons' damping isn't calculated, but taken as 0.1 eV. The transitions between bands are smeared by 0.1 eV, and their lifetimes, which would smooth peaks and dips, are left out.", "A reflectance is a flat surface's at normal incidence, and the colour is that of its mirror reflection in daylight. They and ε are means over polarisations. The film is free-standing and has that mean ε, and the sunlight is AM1.5G. The sphere is far smaller than the wavelength, and a value for a range is a mean over photon energy.", "The 4f electrons of Er are held in the core, so every transition from or to them is missing.", "The lowest plasmon is taken as the first energy at which ε₁ rises through zero with an ε₂ under 2, or under 5 if that zero is sharp. The strongest peak of energy loss can lie far higher. Over 8 eV ε₁ often grazes zero, so the plasmon can be many eV wide, and another zero could have counted. Its energy hasn't been tested against measurement.", "The remaining notes are on the crystal's structure and ground state.", "Er is calculated as trivalent, with its 4f electrons held in the core, so their moment and levels are left out. Its PAW file is pslibrary's, regenerated with an added f projector that was set by agreement with VASP."], "values": {"unscreened_plasma_energy_of_free_electrons_eV": 4.12, "least_unscreened_plasma_energy_over_polarisations_eV": 4.06, "polarisation_of_plasmon_and_onset": "none, as they are those of the mean ε", "lowest_plasmon_eV": 10.33, "interband_onset_eV": null, "reflectance_percent": {"450 nm": 62, "550 nm": 63, "633 nm": 65, "650 nm": 66}, "permittivity_at_633_nm": {"ε1": -8.6, "ε2": 29}, "interband_ε2": {"0.5 eV": 96, "0.75 eV": 83, "1 eV": 66, "1.25 eV": 49, "1.5 eV": 43, "2 eV": 28, "3 eV": 18, "5 eV": 8.2}, "plasmonic_quality_−ε1/ε2_at_633_nm": 0.29, "colour_CIELAB": {"L*": 83, "a*": 1, "b*": 2, "C*": 2}, "sunlight_absorbed_by_an_opaque_piece_percent": 33, "daylight_through_a_10_nm_film_percent": 16, "width_of_hyperbolic_range_eV": 0.0, "absorption_of_a_small_sphere_in_water_um2_per_um3": {"400 to 700 nm": 12, "700 to 1350 nm": 3.0}, "mean_interband_ε2_from_800_to_2500_nm": 65}, "structure": {"cell": {"a": 5.314, "c": 8.801}, "sites": [["Er", "4f", "1/3", "2/3", 0.0629], ["Tc", "2a", 0, 0, 0], ["Tc", "6h", 0.8285, 0.657, 0.25]], "relaxed_in": "r²SCAN", "starting_structure": "a calculated one from the Materials Project"}, "ground_state": {"method": "r²SCAN", "program": "our DFT code", "energy_above_hull_meV_per_atom": 0, "magnetic_order_without_4f_moments": "none"}, "notes_on_the_results": {"notes": ["The free electrons' plasma energy is 4.12 eV (4.2 across c and 4.1 along c). With the transitions between bands, the lowest plasmon lies at 10.33 eV, where the mean ε₁ rises through zero and ε₂, with the free electrons' part, is 1.5.", "The mean ε₂ of the transitions between bands is already over 1 at 0.3 eV, the lowest energy that is looked at, so no onset is given. A clear window, in which it stays under 1 just above the plasmon, is looked for only where the plasmon lies under 5 eV.", "At 633 nm, depending on the polarisation, it reflects 66% across c and 63% along c, a contrast of 3 points.", "The absorption of a small sphere of it in water has no strong, clear peak between 0.5 and 5 eV, but rises to 59 μm² per μm³ by 5 eV. The sphere's plasmon needs ε₁ near −3.5 and a small ε₂.", "From 0.71 eV to 0.84 eV, ε₁ is negative for one polarisation and positive for another. But to count as hyperbolic it has to be larger in size than ε₂ in both, and no such range is 0.05 eV wide. Within that stretch it comes nearest at 0.77 eV, where ε is −19 + 84i across c and 0.88 + 87i along c."]}, "run_times": {"this_property": ["Our DFT code, r²SCAN single point with independent-particle optics (12 atoms, 320 k-points, 124 empty bands): 29 min on 4 vCPUs (AMD EPYC)."]}}